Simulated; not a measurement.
{"fragment": "AlH(CH3)2", "formula": "AlC2H7", "covered_by": "CO*, 12 in the cell, or 11.2 a nm²", "face": "RuAl(100)", "about": "Part of a network of reactions for the thermal atomic layer deposition of RuAl on itself. The slab was cut from the crystal at rev-vdW-DF2's lattice (a = 2.993 Å), and is 8.8 Å thick, with its lowest 57% of atoms held and Al outermost. In rev-vdW-DF2 it had the lowest surface energy of 8 endings of 5 low-index faces that aren't polar, each in its smallest cell, at chemical potentials midway between those of the film's equilibria with its two neighbouring solids. In rev-vdW-DF2's tests of this slab with Cl, CO and an adatom, a finer k-mesh than the energies' moved an energy of adsorption by up to 0.02 eV (0.9%), a wider cell (where the site was the same) by 0.02 eV (0.9%), and more held layers by 0.02 eV (1.2%), where the percentages are of those energies' mean size.", "method": "Plane-wave PAW DFT in our DFT code. rev-vdW-DF2 made the structures and vibrations, from starts that learned potentials proposed, and r²SCAN+rVV10, optB88-vdW and RPBE are single points on those structures. optB88-vdW is close kin to rev-vdW-DF2, so their agreement shows little. RPBE has no dispersion, so it binds large fragments too weakly, to the slab and to each other. A star marks what is adsorbed. Energies are electronic, with no zero-point energy unless they say so. PET-MAD ran with D3 dispersion. The slab is Al48Ru36, with its lowest 48 atoms held, in a cell of 1.07 nm² by 32.5 Å, with a dipole correction. Its k-mesh is 2×2 shifted for structures and 3×3 for energies, which are extrapolated from a Gaussian smearing of 0.2 eV. Each energy had a search for lower electronic states. rev-vdW-DF2's also tested for a magnet, and the other methods have spin only where it found one. In a bond or a structure the slab's atoms are marked (s) and the layer's (l), and z is from the slab's highest atom under the layer alone. Atoms count as bonded within 1.22 times the sum of their covalent radii plus 0.1 Å, and hollows of different stacking aren't told apart. Wavenumbers are with the slab held still, so by the reduced mass the stretch of a bond to one of its atoms is too low, by up to about half where that atom is much the lighter. The layer is held still too, so the stretch of a heavy atom's bond to one of its light atoms can be several times too low. The layer's copies are spectators, and whatever the equation names is added to them. Every structure has that same count, which stay whole on the slab but are arranged anew, and its energy is taken against the layer alone, as its own search arranged it, which needn't be the lowest way. What is added can squeeze the spectators into the rest of a small cell, which can cost more than on a wide face at this coverage. Only a metal atom that is added, bare or in a complex, may bond to spectators, and not if one of its ligands is their like. Any other bond to one counts as another species, and so as another step. Whether such a layer would form, or last at a process's temperature, isn't tested here.", "the_layer_alone_in_rev-vdW-DF2": {"copies_by_their_bonds": {"C to 1 Al": 12}}, "known_errors": ["Against 9 binding energies of H, O and small molecules on Ru, Rh and Ir, derived from measurements, the mean absolute error was 0.33 eV (29% of the mean size) in rev-vdW-DF2, 0.49 (43%) in r²SCAN+rVV10, 0.33 (29%) in optB88-vdW and 0.29 (25%) in RPBE. In rev-vdW-DF2, all of them were too strong. RPBE's error is mostly that of NH₃ and two alkanes, which it binds too weakly or not at all. In rev-vdW-DF2, 7 differences between them of over 0.2 eV (0.61 on average) were 25% off, and 100% had the right sign. So rev-vdW-DF2 missed our pass mark (0.2 eV and 25%, with differences under 50% off and 85% right in sign). Trends between faces are barely tested. No measured case had a halogen, a precursor or a large ligand, or was on Mo or a compound.", "In all 26 whole reactions that were checked against tabulated enthalpies (of metal halides, carbonyls and RuO₄), all four methods put the way from the gaseous precursor to the film too far uphill, by a mean 1.6 to 1.9 eV a molecule (47% to 57% of the mean size). Their spread doesn't show this error, and how it's shared among the steps is unknown.", "That check is of clean faces. Among spectators only two values were checked, water's binding among O on Ru and CO's barrier to burning among O on Rh (with 0.44 of a layer, against the measured 0.5), and the mean absolute error was 0.18 eV (20% of the mean size) in rev-vdW-DF2, 0.33 (37%) in r²SCAN+rVV10, 0.18 (21%) in optB88-vdW and 0.27 (30%) in RPBE. These are too few for a pass.", "A lower arrangement may exist. A fragment that is no step's reactant has seldom had such a start.", "Of 161 random states and tops on covered faces, a search twice as long from another seed found one lower by over 0.1 eV for 29 (18%), by 1.12 eV at most, and only a higher one for 25. It found one for 1 of the 2 that had none.", "In 14 random cases with no spin in the narrower cells, VASP's r²SCAN+rVV10 gave the saddles' heights over their two ends within 0.008 eV of this program's on average (1.0% of their mean size), and 0.04 eV at worst."], "search": "The learned potential PET-MAD relaxed 56 starts, and then 96 changes to the lowest. The starts brought the free molecule down onto the layer or into a hole in it, or took its poses from the clean face, so a lower form may lie behind a barrier. Some were set aside, as two spectators came within bonding distance (35 starts); it broke up (1 start). Another learned potential relaxed the lowest again. DFT relaxed 5 of the proposed structures.", "reaction": "AlH(CH3)2(g) → AlH(CH3)2*", "its_energy_eV": {"covered": {"rev-vdW-DF2": -0.29, "r²SCAN+rVV10": -0.33, "optB88-vdW": -0.43, "RPBE": 0.15, "range": "0.58 eV, 193% of their mean size (0.14 eV without RPBE)", "signs": "differ, but only by RPBE's"}, "clean": {"rev-vdW-DF2": -1.99, "r²SCAN+rVV10": -2.23, "optB88-vdW": -1.97, "RPBE": -1.28}}, "rise_from_the_clean_face_eV": {"rev-vdW-DF2": 1.7, "r²SCAN+rVV10": 1.9, "optB88-vdW": 1.54, "RPBE": 1.43, "range": "0.47 eV, 29% of their mean size (0.36 eV without RPBE)", "signs": "agree"}, "in_rev-vdW-DF2": {"bonded": "it lies clear of the slab", "bonded_on_the_clean_face": "Al to 4 Al and 1 Ru; C to 1 Al; H to 1 Al", "bonds_to_the_slab_Å": "none, and the nearest contact is 5.67 Å", "own_bonds_Å": {"Al1–C2": 1.96, "Al1–C6": 1.96, "Al1–H10": 1.6}, "bader_charge_e": 0.06, "bader_charges_e": {"Al1": 2.25, "C2": -0.72, "C6": -0.72}, "work_function_eV": {"the_layer_alone": 5.19, "with_it": 5.33}, "wavenumbers_cm-1": "38 44 50 56 97 112 116 134 178 436 517 552 560 657 695 719 757 1184 1184 1399 1402 1405 1411 1835 2926 2928 2991 2991 3019 3019", "to_the_nearest_spectators_Å": ["Al1–O(l) 2.56", "H5–O(l) 2.83", "H7–O(l) 2.85"], "structure_Å": "Al1 0.00 0.00 5.68; C2 -1.19 1.52 6.04; H3 -1.06 1.84 7.09; H4 -2.26 1.27 5.92; H5 -0.97 2.40 5.42; C6 -0.56 -1.84 6.05; H7 -0.03 -2.59 5.43; H8 -0.32 -2.09 7.10; H9 -1.64 -2.00 5.93; H10 1.54 0.29 5.34; O(l) -0.49 -0.11 3.17; O(l) -1.40 4.06 3.16; O(l) 0.26 -4.28 3.16"}, "notes": ["AlH(CH3)2* is bound differently on the clean face (Al to 4 Al and 1 Ru; C to 1 Al; H to 1 Al), so the two faces' values are of unlike states."], "notes_on_the_results": {"doubts": ["In rev-vdW-DF2 1 of 5 starts of AlH(CH3)2* didn't stay as they were. The lowest of those bonded to a spectator, or changed or pushed off one, 0.24 eV above the given state."]}, "run_times": ["a search for a fragment's layers with the learned potential PET-MAD (132 atoms): 3,800 s on 16 vCPUs (AMD EPYC).", "anneals by molecular dynamics, and relaxations with a learned potential, and not DFT (108 atoms): 190 s on one shared H100.", "relaxations with a learned potential, and not DFT, 2 runs (108 to 118 atoms): 2 to 3 s each on one shared H100.", "rev-vdW-DF2 relaxation of a slab in our DFT code, 9 runs (108 to 118 atoms): 61 to 356 s each on 16 vCPUs (AMD EPYC, Intel Xeon).", "rev-vdW-DF2 single point on a slab in our DFT code, with a search for lower electronic states, 7 runs (108 to 118 atoms): 26 to 699 s each on 16 vCPUs (AMD EPYC, Intel Xeon).", "a search for a fragment's poses with the learned potential PET-MAD (94 atoms): 849 s on 16 vCPUs (AMD EPYC).", "a search for a fragment's poses among spectators with the learned potential PET-MAD (118 atoms): 1,298 s on 16 vCPUs (AMD EPYC).", "r²SCAN+rVV10 single point on a slab in our DFT code, with a search for lower electronic states, 4 runs (108 to 118 atoms): 163 to 254 s each on 16 vCPUs (AMD EPYC, Intel Xeon).", "optB88-vdW single point on a slab in our DFT code, with a search for lower electronic states, 4 runs (108 to 118 atoms): 52 to 201 s each on 16 vCPUs (AMD EPYC, Intel Xeon).", "RPBE single point on a slab in our DFT code, with a search for lower electronic states, 4 runs (108 to 118 atoms): 34 to 98 s each on 16 vCPUs (AMD EPYC, Intel Xeon).", "rev-vdW-DF2 force constants of an adsorbate by finite differences in our DFT code, 2 runs (118 atoms): 829 to 929 s each on 16 vCPUs (Intel Xeon).", "rev-vdW-DF2 relaxation with a molecule's height held in our DFT code, with the learned potential PET-MAD choosing the steps (118 atoms): 401 s on 16 vCPUs (Intel Xeon)."]}